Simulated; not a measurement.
{"formula": "Tm3Os", "space_group": "Pnma", "property": "Bader charges", "method": {"name": "r²SCAN, with Bader's analysis of the density", "program": "our DFT code", "known_error": "In our tests on ten compounds of lanthanides with 4f in the core, our DFT code's charge on the lanthanide was 0.03 to 0.08 e higher than VASP's, and no other element's differed by more."}, "notes": ["Sites are numbered by element in the order of the structure's list, and are given only where an element's atoms differ by 0.05 e or more.", "A Bader charge is not an oxidation state: in a salt it's usually smaller, and in an alloy it also counts how the atoms share the space.", "Our own script averages the atoms' charges, and gives any maximum of the density on a bond between two like atoms of a non-metal or metalloid to those atoms.", "Electrons between the atoms, as in an electride, count as an atom's unless the density has a maximum there.", "The values leave out spin–orbit coupling.", "The remaining notes are on the crystal's structure and ground state.", "Tm is calculated as trivalent, with its 4f electrons held in the core, so their moment and levels are left out. Its PAW file is pslibrary's, regenerated with an added f projector that was set by agreement with VASP.", "The ground state's values with spin–orbit coupling are our DFT code's without it, plus the changes that VASP finds in r²SCAN, since our DFT code can't add it with our PAW files that hold 4f electrons in the core."], "structure": {"cell": {"a": 7.285, "b": 8.846, "c": 6.202}, "sites": [["Tm", "4c", 0.0406, 0.25, 0.1265], ["Tm", "8d", 0.1739, 0.0626, 0.6679], ["Os", "4c", 0.3831, 0.25, 0.9642]], "relaxed_in": "r²SCAN", "starting_structure": "a calculated one from the Materials Project"}, "values": {"mean_charges_e": {"Tm": 1.01, "Os": -3.02}, "charges_of_unlike_sites_e": {"Tm1": 0.96, "Tm2": 1.03}, "mean_basin_volumes_Å3": {"Tm": 21.1, "Os": 36.6}}, "ground_state": {"method": "r²SCAN", "program": "our DFT code", "energy_above_hull_meV_per_atom": 0, "magnetic_order_without_4f_moments": "none"}, "run_times": {"this_property": ["Our DFT code, r²SCAN single point with Bader charges (16 atoms, 240 k-points): 28 s on 16 vCPUs (AMD EPYC)."]}}